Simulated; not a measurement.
{"formula": "Ni2VO3(PO4)", "space_group": "Cm", "property": "band gap", "method": {"name": "HSE06, without phonons or spin–orbit coupling", "program": "dft", "known_error": "In our tests on 44 magnetic insulators of 3d metals, HSE06 missed the measured gap, mostly an edge of absorption, by 0.7 eV on average, and was usually too wide."}, "notes": ["Whether the gap is direct is judged in the zone of the magnetic cell, which is twice as large as the crystal's primitive cell and folds its bands.", "Excitations within a partly filled d shell can absorb light far below this gap.", "The remaining notes are on the crystal's structure and ground state.", "r²SCAN+U can choose the wrong magnetic order, or give one to a crystal that really has none."], "structure": {"cell": {"a": 6.29, "b": 8.38, "c": 4.728, "beta": 102.01}, "sites": [["Ni", "4b", 0, 0.1858, 0], ["V", "2a", 0.2584, 0, 0.5961], ["P", "2a", 0.7313, 0, 0.4045], ["O", "2a", 0.1291, 0, 0.2392], ["O", "2a", 0.5309, 0, 0.5425], ["O", "2a", 0.9213, 0, 0.6756], ["O", "4b", 0.2335, 0.3485, 0.2237], ["O", "4b", 0.2624, 0.1729, 0.7867]], "relaxed_in": "r²SCAN+U (U = 2.4 eV on Ni and 1 eV on V)", "starting_structure": "a calculated one from the Open Quantum Materials Database"}, "values": {"band_gap_eV": 3.66, "gap_type": "indirect", "least_direct_gap_eV": 3.8, "sizes_of_the_largest_moments_within_atomic_spheres_μB": {"Ni": 1.72}}, "ground_state": {"method": "r²SCAN+U", "program": "dft", "energy_above_hull_meV_per_atom": 20, "band_gap_eV": 2.6, "magnetic_order": "antiferromagnetic"}, "run_times": {"this_property": ["HSE06 single point with band energies (22 atoms, 45 k-points, bands at 12 k-points, spin-polarised): 93 s on 16 vCPUs (AMD EPYC)."]}}